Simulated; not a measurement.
{"formula": "CuIn3P2S2", "space_group": "P-4m2", "property": "spin–orbit splittings at the band edges", "method": {"name": "r²SCAN with spin–orbit coupling", "program": "dft", "known_error": "In our tests on 11 semiconductors with no atom heavier than tellurium, r²SCAN's split-off energies were typically 5% under the measured ones (in Carrier and Wei, arXiv:cond-mat/0403409), while its gaps are usually too narrow, and its spin splittings have had only one test against measurement (Sakano et al., arXiv:1205.3005)."}, "notes": ["The bands, and so the gap, were made self-consistent with spin–orbit coupling, with no atom moved.", "Coordinates of k are in the reciprocal axes of the conventional cell.", "The remaining notes are on the crystal's structure and ground state.", "r²SCAN puts Cu's and Ag's filled d levels too high, so such a compound's gap is typically 0.6 to 1.1 eV too narrow, and can close."], "caution": "Some of these results are doubtful; see the notes after them.", "values": {"r²SCAN_gap_without_the_coupling_eV": 0.29, "r²SCAN_gap_with_the_coupling_eV": 0.27, "valence_top_at": "near k = (0.02, 0.02, 0)", "conduction_bottom_at": "Γ", "valence_split_off_energy_eV": 0.059, "valence_spin_splitting_meV": 31, "valence_spin_splitting_coefficient_α_eV_Å": 0.38, "conduction_spin_splitting_meV": 0, "conduction_spin_splitting_coefficient_α_eV_Å": 0.12}, "structure": {"cell": {"a": 4.083, "c": 11.26}, "sites": [["Cu", "1a", 0, 0, 0], ["In", "1d", 0, 0, 0.5], ["In", "2f", 0.5, 0.5, 0.2326], ["P", "2g", 0, 0.5, 0.3659], ["S", "2g", 0, 0.5, 0.898]], "relaxed_in": "r²SCAN", "starting_structure": "a calculated one, made by putting other elements into a structure from the Materials Project or the Crystallography Open Database and relaxing it with the learned potential PET-OMat"}, "ground_state": {"method": "r²SCAN", "program": "dft", "energy_above_hull_meV_per_atom": 15, "magnetic_order": "none"}, "notes_on_the_results": {"notes": ["r²SCAN's gap with the coupling, 0.27 eV, is well under HSE06's with spin–orbit coupling, 1.02, which can make the spin splittings many times too large.", "Without the coupling, the valence edge at Γ has three levels within 51 meV. With it, the second pair of levels there lies 62 meV lower than the first, and the third 87 meV lower. That fits one threefold level which the crystal field has split, with a split-off energy of 59 meV, though the levels' orbitals weren't examined. The coupling has the reverse of its sign in p orbitals, so papers often give this energy a minus sign.", "Without the coupling, the conduction edge isn't a threefold level that lies clear of the other bands, so it gets no split-off energy.", "Spins at the valence edge: the band's two branches lie 31 meV apart. The edge lies 0.045 Å⁻¹ from Γ, where time reversal makes them meet, and 7.2 meV higher than the band there. Near Γ they part by 2αk, with a linear coefficient α of 0.38 eV Å across [0 0 1] and next to nothing along it. The spins turn the opposite way to k as k goes round the point, in Dresselhaus's pattern. Their component along any one axis makes up at most 50% of their squared length, with each direction of k weighted by its splitting squared.", "Spins at the conduction edge: the band's two branches lie within 1 meV of each other. Near Γ they part by 2αk, with a linear coefficient α of 0.12 eV Å across [0 0 1] and next to nothing along it. The spins turn the opposite way to k as k goes round the point, in Dresselhaus's pattern. Their component along any one axis makes up at most 50% of their squared length, with each direction of k weighted by its splitting squared."]}, "run_times": {"this_property": ["r²SCAN+SOC single point with band energies (8 atoms, 100 k-points, with a search for the band edges): 2.1 min on 16 vCPUs (Intel Xeon)."]}}